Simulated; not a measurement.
{"formula": "Ba2Rh3O8", "space_group": "C2/m", "property": "a calculation that gave no result", "of": {"calculation": "a fit to the energies of spin orders", "settings": {"transition": "Néel"}}, "method": {"name": "a fit to the energies of spin orders, for the crystal as relaxed in r²SCAN", "program": "The DFT code for the ground state"}, "notes": ["The remaining notes are on the crystal's structure and ground state.", "r²SCAN can choose the wrong magnetic order, or give one to a crystal that really has none."], "caution": "The crystal's structure or ground state is in some doubt; see the notes after the results.", "structure": {"cell": {"a": 12.076, "b": 6.296, "c": 5.367, "beta": 109.91}, "sites": [["Ba", "4i", 0.2809, 0, 0.8238], ["Rh", "2a", 0, 0, 0], ["Rh", "4h", 0, 0.2542, 0.5], ["O", "4i", 0.0893, 0, 0.4026], ["O", "4i", 0.4019, 0, 0.52], ["O", "8j", 0.0894, 0.2164, 0.8808]], "relaxed_in": "r²SCAN", "starting_structure": "a calculated one from the Alexandria database"}, "ground_state": {"method": "r²SCAN", "program": "dft", "energy_above_hull_meV_per_atom": 40, "magnetic_order": "antiferromagnetic"}, "notes_on_the_results": {"notes": ["The calculation in r²SCAN gave no ordering temperature. The couplings were to be fitted to the energies of collinear orders. 14 runs were made, in cells of up to 26 atoms, of which 10 are left out, for moments that changed their sizes or directions. The k-meshes have 48 to 120 points. The order's distortion, which is averaged out of the structure, is left out of these runs too. It lowers the calculated order, so the model can understate that order's stability and its ordering temperature. That leaves too few to fix the couplings, so there are no values. Spins that turn over or change size with their order don't follow a Heisenberg model.", "The remaining notes are on the crystal's structure and ground state.", "In its magnetic order, a distortion strains the crystal by up to 1.9% and shifts atoms by up to 0.09 Å, which is averaged out in the structure that is given.", "Without a U, the gap in r²SCAN of a compound with moments on an open d shell can be several times too narrow.", "The ground state leaves out spin–orbit coupling, which is strong on Rh, and can change or remove the moments, and with them the order and any gap."]}, "run_times": {"this_calculation": ["r²SCAN single point, 14 runs (spin-polarised): from 10 s (13 atoms, 120 k-points) to 33 s (26 atoms, 60 k-points) on 16 vCPUs (AMD EPYC), summing to 4.9 min."]}}